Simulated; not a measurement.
{"formula": "PbDyCuSe3", "space_group": "Pnma", "property": "refractive index and optical absorption", "method": {"name": "r²SCAN by independent particles, moved to HSE06's gap, without excitons, local fields, phonons or spin–orbit coupling", "program": "Our DFT code (and our DFT code for the ground state's spin–orbit coupling)", "known_error": "We have no test with 4f electrons held in the core, and in our tests on 54 other crystals with direct gaps over 1.2 eV, it missed the refractive index measured below the gap by 3% on average."}, "notes": ["If p, d or f levels of Pb form a band edge, spin–orbit coupling mixes them, which can brighten a weak or forbidden transition, though not one that parity forbids, and can shrink the spread between polarisations. The 4f electrons of Dy are held in the core, so every transition from or to them is missing, and the real crystal can absorb light below these onsets.", "The onsets share the error of HSE06's gap. In our tests on 56 compounds of Tl, Pb or Bi, HSE06 without spin–orbit coupling missed the measured gap by 0.5 eV on average, and was usually too wide.", "The remaining notes are on the crystal's structure and ground state.", "Dy is calculated as trivalent, with its 4f electrons held in the core, so their moment and levels are left out. Its PAW file is pslibrary's, regenerated with an added f projector that was set by agreement with VASP.", "r²SCAN puts Cu's and Ag's filled d levels too high, so such a compound's gap is typically 0.6 to 1.1 eV too narrow, and can close.", "With spin–orbit coupling a gap in r²SCAN is usually too narrow, so it needn't be nearer the real one than the gap without."], "values": {"refractive_index_at_long_wavelengths": 3.05, "electronic_permittivity": 9.33, "refractive_index_at_589_nm": 3.53, "refractive_index_at_589_nm_by_polarisation": {"along a": 3.47, "along b": 3.68, "along c": 3.45}, "birefringence_at_long_wavelengths": 0.106, "birefringence_at_589_nm": 0.227, "abbe_number": null, "onset_of_direct_absorption_at_1_per_μm_eV": 2.2, "onset_above_band_gap_eV": 0.12, "onset_of_direct_absorption_at_10_per_μm_eV": 2.69, "direct_absorption_at_589_nm_per_μm": 0, "efficiency_of_an_ideal_solar_cell_0.5_μm_thick_by_direct_absorption_percent": 16.9}, "structure": {"cell": {"a": 10.607, "b": 4.05, "c": 13.555}, "sites": [["Pb", "4c", 0.2219, 0.25, 0.004], ["Dy", "4c", 0.4795, 0.25, 0.2427], ["Cu", "4c", 0.2643, 0.25, 0.7215], ["Se", "4c", 0.0893, 0.25, 0.6066], ["Se", "4c", 0.2334, 0.25, 0.3293], ["Se", "4c", 0.453, 0.25, 0.6156]], "relaxed_in": "r²SCAN", "starting_structure": "a calculated one from the Materials Project"}, "ground_state": {"method": "r²SCAN", "program": "Our DFT code, and our DFT code for spin–orbit coupling", "energy_above_hull_meV_per_atom": 0, "magnetic_order_without_4f_moments": "none"}, "notes_on_the_results": {"notes": ["Every transition is moved up by 0.54 eV, which makes the least direct gap 2.14 eV, as in HSE06. The band gap in HSE06 is 2.08 eV, and without phonons nothing is absorbed between the two.", "The transition across r²SCAN's least direct gap, at Γ, is weak: its Kane energy 2|p|²/m is 0.84 eV, as a mean over polarisations (0.00 along a, 2.5 along b and 0.00 along c). The first transition at that point whose mean Kane energy is 1 eV or more lies 0.61 eV higher.", "Some polarisation reaches 1 per μm at 2.14 eV, and at 2.50 eV all of them do, a spread of 0.36 eV. By axis, it is first reached at 2.31 eV along a, 2.14 eV along b and 2.50 eV along c.", "Up to 9 eV, the mean ε₂, smoothed by 0.1 eV, has peaks of 18 at 3.7 eV and 4.7 at 8.7 eV.", "The mean index rises by 0.5364 from 656 to 486 nm, for an Abbe number of 4.7, which doesn't count, since the crystal absorbs at or near those wavelengths.", "The mean indices, the absorption, its onsets and the efficiency are from n and k averaged over the three principal polarisations, whose permittivities are the eigenvalues of the complex tensor. The electronic permittivity is the mean of those eigenvalues in the static limit, and so needn't be the mean index squared.", "Sunlight (AM1.5G) offers 12.9 mA/cm² above the band gap of 2.08 eV, of which a film 500 nm thick on a mirror, with no reflection at its front, absorbs 10.4 by direct transitions. With only the radiative loss of a perfect absorber with that gap, a film's efficiency would be 16.9%.", "Spin–orbit coupling, which is left out, narrows the least direct gap by an estimated 0.26 eV, and may move the onsets by as much. The absorption at 589 nm could then be much stronger. A solar cell's efficiency could be far from this one. That estimate is from r²SCAN's gaps with and without the coupling, in our DFT code.", "The remaining notes are on the crystal's structure and ground state.", "The earlier builds can't add it with PAW files that hold 4f electrons in the core. The two runs' gaps are 1.09 eV with the coupling and 1.49 eV without it, and the gap that is given adds that change to the ground state's own."]}, "run_times": {"this_property": ["Our DFT code, HSE06 single point with band energies (24 atoms, 32 k-points, bands at 2 k-points): 5.5 min on 32 vCPUs (AMD EPYC).", "Our DFT code, r²SCAN single point with independent-particle optics (24 atoms, 36 k-points, 18-point k-mesh for the optics, 311 bands, k·p interpolation between the k-points): 4.9 min on 4 vCPUs (AMD EPYC).", "Our DFT code, r²SCAN single point with independent-particle optics (24 atoms, 36 k-points, 1 k-point for the optics, 62 empty bands): 90 s on 4 vCPUs (AMD EPYC).", "Together these used 3.3 vCPU-hours."]}}